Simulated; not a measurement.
{"formula": "MgTiAu4", "space_group": "P4/mmm", "property": "Mössbauer parameters", "of": {"nucleus": "197Au"}, "method": {"name": "r²SCAN", "program": "dft", "known_error": "Those of linear gold(I) were 11 to 38% too small, and those of square-planar gold(III) up to 1.9 mm/s off, most of all where the measured one is near zero. These runs use the DFT code's usual PAW data, as the ground state did."}, "notes": ["The hyperfine field rests on the calculated magnetic order, leaves out its orbital and dipolar parts, which can be as large, and isn't given as a value. It has hardly been tested at this nucleus, and may be several times off.", "Spin–orbit coupling is left out, which can move the gradients at and beside Au. In our tests it moved some heavy elements' by next to nothing, and Bi's in Bi₂Se₃ by over half.", "The gradients are those of the magnetic state, whose order, uneven filling of the orbitals or slight distortion can give a site a gradient or an asymmetry that the structure's symmetry forbids.", "The line was fitted to shifts from −1.47 to +2.45 mm/s, so one outside that range may be further off."], "caution": "The crystal's structure or ground state is in some doubt; see the notes after the results.", "values": {"sites": {"Au1": {"isomer_shift_mm_per_s": null, "quadrupole_splitting_mm_per_s": -1.31, "Vzz_1e21_V_per_m2": -12.4, "asymmetry": 0, "Vzz_axis": "along c (along its bonds to Au and Mg)", "contact_hyperfine_field_T": null}, "Au2": {"isomer_shift_mm_per_s": null, "quadrupole_splitting_mm_per_s": -2.41, "Vzz_1e21_V_per_m2": -22.8, "asymmetry": 0, "Vzz_axis": "along c (along its bonds to Au and Ti)", "contact_hyperfine_field_T": null}}}, "structure": {"cell": {"a": 3.429, "c": 8.78}, "sites": [["Mg", "1a", 0, 0, 0], ["Ti", "1d", 0.5, 0.5, 0.5], ["Au", "2g", 0, 0, 0.3422], ["Au", "2h", 0.5, 0.5, 0.1627]], "relaxed_in": "r²SCAN", "starting_structure": "a calculated one from the Alexandria database"}, "ground_state": {"method": "r²SCAN", "program": "dft", "energy_above_hull_meV_per_atom": 55, "magnetic_order": "antiferromagnetic"}, "notes_on_the_results": {"notes": ["The parameters are for atoms at rest. Velocities are for the γ ray of 77.3 keV. The splitting has the sign of eQVzz, for the ground level's tabulated quadrupole moment Q of +547 mb (Stone, IAEA, INDC(NDS)-0833, 2021). A site's number counts its element's sites in the structure's order.", "At Au1 the isomer shift comes out as +3.53 mm/s.", "At Au1 the calculation gives a contact hyperfine field of zero.", "At Au2 the isomer shift comes out as +2.73 mm/s.", "At Au2 the calculation gives a contact hyperfine field of size 31.6 T.", "By Löwdin's projections in the DFT code, Au1's d orbitals hold 9.64 electrons, and dxy + dx²−y² − (dxz + dyz)/2 − dz² is −0.01, with z along the axis of Vzz; Au2's d orbitals hold 9.78 electrons, and dxy + dx²−y² − (dxz + dyz)/2 − dz² is +0.04, with z along the axis of Vzz. These counts move charge from anions to cations, so they compare only between sites with like neighbours, and to about 0.03 electron. A positive imbalance makes Vzz more positive, but uneven p orbitals, which aren't counted, often outweigh it.", "The isomer shift is against a source in Pt, from the density at the nucleus by a straight line that is fitted to the measured shifts of 12 sites. It misses those by nearly a fifth of their range, so the shift isn't given as a value.", "The remaining notes are on the crystal's structure and ground state.", "The crystal lies 55 meV per atom above another structure of this formula, one built by analogy with a form of MgPdAu₄, in space group Cmmm.", "Only some starts reach its moments, and DFT often gives such a metal moments that the real one lacks, so this one's may not be real."]}, "run_times": {"this_property": ["r²SCAN single point with electric field gradients (12 atoms, 968 k-points, spin-polarised): 76 s on 16 vCPUs (Intel Xeon).", "r²SCAN single point with electric field gradients on a coarser k-mesh as a check (12 atoms, 392 k-points, spin-polarised): 2.9 min on 4 vCPUs (Intel Xeon).", "r²SCAN single point (12 atoms, 392 k-points, spin-polarised): 14 s on 16 vCPUs (AMD EPYC).", "Together these used 36 vCPU-minutes."]}}